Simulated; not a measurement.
{"formula": "RhPt2", "space_group": "P-3m1", "property": "magnetic ground state among collinear orders", "method": {"name": "r²SCAN", "program": "dft", "known_error": "On metals with no moment on V to Ni or in an f shell in our tests, it told rightly whether a magnet has a net moment or is an antiferromagnet in 4 of 7, gave moments to 7 of 18 that have no magnetic order, and made weak magnets' moments several times too large. Its competing phases and elements may have used any of our builds. Put on one zero, their energies agreed within 0.13 meV per atom in nine of ten, but about one magnetic run in fifty ended in another state."}, "notes": ["The moments are spins alone, and a site's is that within a sphere whose radius is about 0.4 of its atom's shortest bond.", "The values with spin–orbit coupling rest on a further run, with no atom moved and the spins started along c. All the others leave it out.", "The magnetic orders were compared without spin–orbit coupling, which is strong on Rh, and can change which is lowest.", "r²SCAN can give a metal moments that are too large, or that the real one lacks, and can choose the wrong order."], "caution": "Some of these results are doubtful; see the notes after them.", "structure": {"cell": {"a": 2.765, "c": 6.754}, "sites": [["Rh", "1a", 0, 0, 0], ["Pt", "2d", "1/3", "2/3", 0.327]], "relaxed_in": "r²SCAN", "starting_structure": "a calculated one from the Alexandria database"}, "values": {"magnetic_order": "antiferromagnetic", "kind_of_order_is_decided_in_this_method": true, "net_moment_μB_per_formula_unit": 0.0, "site_moments_μB": {"Rh": [1.1, -1.1], "Pt": [0.29, -0.29]}, "with_spin_orbit": {"sizes_of_spin_moments_μB": {"Rh": 0.88, "Pt": 0.2}}, "without_it_on_the_same_k_points": {"sizes_of_spin_moments_μB": {"Rh": 1.06, "Pt": 0.25}}, "list_of_orders": [{"order": "the ground state's order (spins opposed in all of the Pt–Pt pairs at 2.83 Å)", "energy_meV_per_magnetic_atom": -2.1}, {"order": "parallel spins", "energy_meV_per_magnetic_atom": 0}, {"order": "no moments", "energy_meV_per_magnetic_atom": 24}]}, "ground_state": {"method": "r²SCAN", "program": "dft", "energy_above_hull_meV_per_atom": 17}, "notes_on_the_results": {"notes": ["By their coarse meshes of k-points, the list's energies can be several meV off.", "The crystal lies 17 meV per atom above another structure of this formula, one from Alexandria in space group Immm.", "Spins are parallel out to 5.53 Å, and opposed in all of the Rh–Rh pairs at 6.75 Å and in all at 7.30 Å. The spins form alternating (001) layers, 6.8 Å apart.", "This is the lowest state found from 12 collinear starts. The list's distances and energies, per Rh, are from rougher runs with fewer k-points, on the structure relaxed from parallel spins. With the two compared states relaxed and with the full k-points, this state lies 6.0 meV per Rh below parallel spins."]}}